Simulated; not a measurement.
{"formula": "Rb2PmPuTe4", "space_group": "P2/m", "property": "refractive index and optical absorption", "method": {"name": "r²SCAN+rVV10 by independent particles, moved to HSE06's gap, without excitons, local fields, phonons or spin–orbit coupling", "program": "our DFT code", "known_error": "We have no test on magnets or with 4f electrons held in the core, and in our tests on 54 other crystals with direct gaps over 1.2 eV, it missed the refractive index measured below the gap by 3% on average."}, "notes": ["Spin–orbit coupling, which is left out, splits a partly filled f shell, and may change the gap and this spectrum markedly.", "The onsets share the error of HSE06's gap. We have no test on such magnets, and in our tests on four magnetic dioxides of actinides HSE06 missed the measured gap by 0.3 eV on average.", "The remaining notes are on the crystal's structure and ground state.", "Pm is calculated as trivalent, with its 4f electrons held in the core, so their moment and levels are left out. Its PAW file is pslibrary's, regenerated with an added f projector that was set by agreement with VASP.", "A partly filled 5f shell has several states in r²SCAN, and a calculation can end in one that is up to 0.1 eV per atom above the lowest, with another gap and another ranking of the magnetic orders.", "With moments on an open 5f shell, the gap in r²SCAN+rVV10 was typically one to two thirds of HSE06's in our tests, both without spin–orbit coupling, which may narrow them.", "With spin–orbit coupling a gap in r²SCAN+rVV10 is usually too narrow, so it needn't be nearer the real one than the gap without.", "The ground state's values with spin–orbit coupling are our DFT code's without it, plus the changes that VASP finds in r²SCAN, since our DFT code can't add it with our PAW files that hold 4f electrons in the core.", "r²SCAN+rVV10 can choose the wrong magnetic order, or give one to a crystal that really has none."], "caution": "Some of these results are doubtful; see the notes after them.", "structure": {"cell": {"a": 7.929, "b": 4.619, "c": 8.818, "beta": 107.64}, "sites": [["Rb", "1a", 0, 0, 0], ["Rb", "1e", 0.5, 0.5, 0], ["Pm", "1f", 0, 0.5, 0.5], ["Pu", "1g", 0.5, 0, 0.5], ["Te", "2m", 0.236, 0, 0.7061], ["Te", "2n", 0.2659, 0.5, 0.2954]], "relaxed_in": "r²SCAN+rVV10", "starting_structure": "a calculated one from the Alexandria database"}, "values": {"refractive_index_at_long_wavelengths": 2.4, "electronic_permittivity": 5.75, "refractive_index_at_589_nm": 2.67, "refractive_index_at_589_nm_by_polarisation": {"perpendicular to the ab plane": 2.43, "along b": 2.76, "along a": 2.8}, "birefringence_at_long_wavelengths": 0.196, "birefringence_at_589_nm": 0.375, "abbe_number": null, "onset_of_direct_absorption_at_1_per_μm_eV": 2.1, "onset_above_band_gap_eV": 0.19, "onset_of_direct_absorption_at_10_per_μm_eV": 2.77, "direct_absorption_at_589_nm_per_μm": 1.0, "efficiency_of_an_ideal_solar_cell_0.5_μm_thick_by_direct_absorption_percent": 18.9}, "ground_state": {"method": "r²SCAN+rVV10", "program": "our DFT code", "energy_above_hull_meV_per_atom": 0, "magnetic_order_without_4f_moments": "antiferromagnetic"}, "notes_on_the_results": {"notes": ["Every transition is moved up by 1.02 eV, which makes the least direct gap 1.90 eV, as in HSE06. That is also its band gap.", "The transition across r²SCAN+rVV10's least direct gap is forbidden or nearly so: its Kane energy 2|p|²/m is under 0.01 eV. The first transition at that point whose mean Kane energy is 1 eV or more lies 1.68 eV higher.", "Some polarisation reaches 1 per μm at 2.00 eV, and at 2.61 eV all of them do, a spread of 0.61 eV. The first polarisation lies along a and the last nearly perpendicular to the ab plane, 85° apart.", "Up to 9 eV, the mean ε₂, smoothed by 0.1 eV, has peaks of 6.2 at 4.1 eV and 7.9 at 6.3 eV.", "Light of 589 nm lies above the direct gap, so the index there is the real part of a complex one, which we haven't tested and which can change fast with the wavelength. The mean index rises by 0.2132 from 656 to 486 nm, for an Abbe number of 7.8, which doesn't count, since the crystal absorbs at or near those wavelengths.", "Sunlight (AM1.5G) offers 16.9 mA/cm² above the band gap of 1.90 eV, of which a film 500 nm thick on a mirror, with no reflection at its front, absorbs 12.8. With only the radiative loss of a perfect absorber with that gap, a film's efficiency would be 18.9%. That is as uncertain as the absorption near the edge.", "The shift exceeds the gap that it corrects, so the strength of the absorption near the edge is uncertain. Where that absorption is strong, the index is uncertain too, even at long wavelengths. In a magnet one shift for all transitions is crude, and those within an ion's own shell, which colour many such crystals, are missing. With Pu, spin–orbit coupling could lower the edge by anything from almost nothing to about 1.2 eV, and no value from this spectrum is corrected for that. If p, d or f levels of Pu and Te form a band edge, spin–orbit coupling mixes them, which can brighten a weak or forbidden transition, though not one that parity forbids, and can shrink the spread between polarisations. The 4f electrons of Pm are held in the core, so every transition from or to them is missing, and the real crystal can absorb light below these onsets. r²SCAN+rVV10 misplaces the f levels of Pu, so the transitions from or to them are unreliable.", "The remaining notes are on the crystal's structure and ground state.", "The ground state's moments on plutonium are the spins alone, without the orbital moments that spin–orbit coupling brings. The real moments on plutonium, and their order, may be quite different, or they may vanish.", "The ground state's band edges weren't searched for again with spin–orbit coupling, so its gap with that may be too wide."]}, "run_times": {"this_property": ["Our DFT code, HSE06 single point with band energies, 2 runs (16 atoms, 16 k-points, bands at 7 k-points, spin-polarised): 16 to 76 min each on 32 vCPUs (Intel Xeon).", "Our DFT code, PBEsol+U single point, 2 runs (16 atoms, 6 k-points, spin-polarised): 41 s to 2.8 min each on 4 vCPUs (Intel Xeon).", "Our DFT code, PBEsol+U search for the lowest filling of the orbitals (16 atoms, 6 k-points, spin-polarised, light settings): 13 min on 4 vCPUs (Intel Xeon).", "Our DFT code, r²SCAN+rVV10 single point with independent-particle optics, 2 runs (16 atoms, 4×4×4 k-mesh, spin-polarised): 3.3 min (1 k-point for the optics, 62 empty bands) and 64 min (137 empty bands, k·p interpolation between the k-points) on 16 vCPUs (Intel Xeon).", "Together these used 68 vCPU-hours."]}}